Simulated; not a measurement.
{"formula": "CaTiSiO5", "space_group": "C2/c", "property": "relaxed structure and ground state", "method": {"name": "PBE0", "program": "dft", "in_general": "The crystal is relaxed with density functional theory in a plane-wave PAW code, using PBE0, a hybrid functional with a quarter of exact exchange, with spin. DFT starts from a learned potential's guess (PET-MAD or PET-OMat) where that lies near the starting structure, and from the starting structure too where the guess goes far. A few collinear magnetic orders are tried wherever a moment survives, and the relaxation keeps the starting symmetry unless such an order lowers it. All this is at 0 K, for perfectly ordered crystals, without zero-point energy, spin–orbit coupling, a Hubbard U or long-range dispersion forces. Here r²SCAN relaxes each crystal first and searches its magnetic orders. PBE0 then relaxes it again on a coarser k-mesh, and its energy is corrected to the usual mesh by the change that r²SCAN shows between the two. In HSE06, where we tested it, that leaves an error of about 2 meV per atom in an insulator, and up to 20 in a metal. Where both functionals give a crystal no moments and a gap of over 0.15 eV, and r²SCAN shows that the coarser mesh displaces its structure, that is corrected in the same way."}, "structure": {"cell": {"a": 6.591, "b": 8.678, "c": 7.04, "beta": 113.99}, "sites": [["Ca", "4e", 0, 0.3285, 0.25], ["Ti", "4a", 0, 0, 0], ["Si", "4e", 0, 0.6805, 0.25], ["O", "4e", 0, 0.0687, 0.25], ["O", "8f", 0.0986, 0.2127, 0.6154], ["O", "8f", 0.1865, 0.4361, 0.9076]], "relaxed_in": "PBE0", "starting_structure": "a calculated one from the Materials Project", "before_relaxation": {"space_group": "C2/c", "cell": {"a": 6.637, "b": 8.791, "c": 7.118, "beta": 113.81}, "sites": [["Ca", "4e", 0, 0.3293, 0.25], ["Ti", "4a", 0, 0, 0], ["Si", "4e", 0, 0.6809, 0.25], ["O", "4e", 0, 0.0692, 0.25], ["O", "8f", 0.1004, 0.2129, 0.6161], ["O", "8f", 0.1856, 0.4358, 0.9088]]}}, "values": {"volume_Å3_per_atom": 11.5, "density_g_per_cm3": 3.54, "band_gap_eV": 5.5, "least_direct_gap_eV": 5.6, "magnetic_order": "none"}, "measured": ["Measured at 298 K, in space group P2_1/c: a = 6.562 Å, b = 8.714 Å, c = 7.068 Å and β = 113.82° (Taylor and Brown, American Mineralogist 61, 435, 1976; COD 9000509). The relaxed volume is 0.5% smaller. The relaxed crystal is more symmetric than the measured one: its cell's shape differs by strains of up to 0.6%, and its atoms are displaced by up to 0.10 Å. The measured crystal has twice as many atoms in its primitive cell."], "notes_on_the_results": {"notes": ["Relaxed CaTiSiO₅: space group C2/c, 16 atoms in the primitive cell, 11.50 Å³ per atom, 3.54 g/cm³", "Neighbours: Ca has 9 O (7 at 2.25 to 2.59 and 2 at 3.26 Å) and 1 Si at 3.06 Å [2 more O at 3.55 Å]. Ti has 6 O (2 at 1.86, 2 at 1.98 and 2 at 2.01 Å) [TiO₆ octahedron]. Si has 4 O (2 at 1.63 and 2 at 1.64 Å) [SiO₄ tetrahedron, angles 103 to 112°]. O1 has 2 Ti at 1.86 Å (143° apart) and 1 Ca at 2.25 Å. O2 has 1 Si at 1.64 Å, 1 Ti at 2.01 Å (Si–O–Ti 128°) and 2 Ca at 2.45 and 2.59 Å. O3 has 1 Si at 1.63 Å, 1 Ti at 1.98 Å (Si–O–Ti 143°) and 2 Ca at 2.41 and 3.26 Å. The shortest Ti–Si distance is 3.28 Å, Ca–Ti 3.35 Å, Ti–Ti 3.52 Å, Si–Si 3.91 Å and Ca–Ca 3.96 Å.", "Formation energy: −3.196 eV per atom, from fcc Ca (space group Fm-3m), ω-Ti (space group P6/mmm; PBE0 puts this form 12 meV per atom lower than hcp Ti), Si (space group Fd-3m) and O₂ molecules.", "Magnetism: no moments.", "r²SCAN had relaxed the crystal to 11.51 Å³ per atom.", "Band gap (PBE0): 5.50 eV, indirect, from a point near k = (0.41, 0, −0.24) to Γ. The least direct gap is 5.60 eV, at a point near k = (0, 0.25, 0). On this structure r²SCAN's gap is 3.51 eV, and its least direct gap is 3.62 eV. Here k is in the reciprocal axes of the conventional cell."]}, "run_times": {"this_calculation": ["The learned potential PET-MAD, first guess at the structure, which DFT may not use (16 atoms): 13 s on 4 vCPUs (AMD EPYC).", "r²SCAN single point, 2 runs (16 atoms): 17 s (3×3×3 k-mesh) and 40 s (48 k-points, spin-polarised) on 4 vCPUs (Intel Xeon).", "r²SCAN single point, 2 runs (16 atoms, 245 k-points): 6 to 7 s each on 16 vCPUs (AMD EPYC).", "r²SCAN relaxation (16 atoms, 48 k-points, 5 steps): 7 s on 16 vCPUs (AMD EPYC).", "PBE0 relaxation (16 atoms, 3×3×3 k-mesh, 5 steps): 24 s on 16 vCPUs (AMD EPYC).", "r²SCAN single point with band energies (16 atoms, 48 k-points, bands at 109 k-points): 8 s on 16 vCPUs (AMD EPYC).", "r²SCAN single point with band energies (16 atoms, 48 k-points, bands at 34 k-points): 36 s on 4 vCPUs (Intel Xeon).", "PBE0 single point with band energies (16 atoms, 30 k-points, bands at 6 k-points): 69 s on 16 vCPUs (Intel Xeon).", "Together these used 39 vCPU-minutes."]}}